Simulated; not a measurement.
{"material": "amorphous Nb₄₁Ti₃₈Ta₂₁ oxide", "family": "optical oxide films and glasses", "design": {"base": "Nb", "second": "Ti", "second_percent": 38, "third": "Ta", "third_percent": 21, "fourth": null, "fourth_percent": 0}, "nominal_atomic_percent": {"Nb": 12.39, "O": 69.79, "Ta": 6.34, "Ti": 11.48}, "method": "One cell of this glass, which learned potentials quenched from the melt and DFT then relaxed. One cell's values scatter about the glass's. Springs kept the hot anions from pairing. So fast a quench leaves more disorder than a real glass has, and the composition may really crystallise or unmix. VASP then calculated the cells in r²SCAN+rVV10 at one k-point, without spin. A cell counts as relaxed if no force is over 0.15 eV/Å. A learned potential proposes how the ions follow a strain or a field, and directions in which it slides are pinned. That can leave one cell's modulus a fifth too high. The moduli are Voigt's averages, an upper bound. Neighbours are counted within 1.32 times the cation's usual distance to its three nearest anions, and their means are over the cations. The mean bond length averages each kind of bond's median. The formation energy is from the elements' crystals and molecules, whose runs had their own cutoff and k-meshes, with no correction. The electrons' responses are plain r²SCAN's. The spectrum is of independent electrons on a finer mesh, with the empty bands raised by HSE06's shift. Tauc's line is fitted where α is 30,000 to 200,000 per cm, and no gap is given where it ends well below the cells' lowest transitions. The index is at 633 nm, from ε∞ in a finite field, with that spectrum's dispersion.", "check_against_measurements": {"summary": "Against measurements on dense films and bulk glasses of oxides and oxynitrides, this method's mean error, and its root-mean-square error in a change, were: density 1% low and 5% (45 cases); Young's modulus 18% low and 21% (29 cases); index 1% high and 3% (34 cases); dielectric constant κ 3% low and 37% (76 cases); Tauc gap 13% low and 23% (31 cases, and 1 with no value). Over amorphous materials of all sorts, they were 1% high and 2% for 50 bond lengths, and 1% high and 13% for 53 coordination numbers. No formation energy or thermal conductivity was compared.", "properties": {"density": {"bar": "met", "least_change_taken_as_resolved": "12%"}, "Young's modulus": {"bar": "missed, with an error in a change of 21% (23% among films), against a bar of 11% and 64% for predicting no change", "least_change_taken_as_resolved": "26%"}, "refractive index": {"bar": "missed, with an error in a change of 4.1% among films, against a bar of 3.5% and 19% for predicting no change", "least_change_taken_as_resolved": "7%"}, "dielectric constant κ": {"bar": "missed, with an error in a change of 37% (45% among films), against a bar of 15% and 90% for predicting no change", "least_change_taken_as_resolved": "57%"}, "Tauc gap": {"bar": "missed, with an error in a change of 23%, against a bar of 9% and 39% for predicting no change", "least_change_taken_as_resolved": "26%"}, "mean bond length": {"bar": "missed, with an error in a change of 2.7% among films, against a bar of 2% and 22% for predicting no change", "least_change_taken_as_resolved": "4%"}, "mean coordination number": {"bar": "missed, with an error in a change of 13% (15% among films), against a bar of 10% and 69% for predicting no change", "least_change_taken_as_resolved": "17%"}}}, "atoms_in_the_cell": {"Nb": 13, "O": 72, "Ta": 7, "Ti": 11}, "density_g_per_cm3": 5.193, "youngs_modulus_gpa": 99.138, "mean_coordination": 5.419, "mean_bond_length_angstrom": 1.932, "formation_energy_ev_per_atom": -3.041, "static_dielectric_constant": 30.825, "refractive_index": 2.291, "tauc_gap_ev": 4.169, "bulk_modulus_gpa": 72.828, "shear_modulus_gpa": 38.935, "electronic_dielectric_constant": 4.965, "hse06_gap_between_levels_at_gamma_ev": 4.146, "failures": [], "structure_from_the_learned_potential": {"cubic_cell_side_angstrom": 11.037, "positions_angstrom": {"Nb": [[10.852, 3.996, 8.51], [2.072, 0.23, 2.073], [8.273, 4.251, 6.043], [5.345, 4.964, 10.49], [10.069, 4.505, 3.054], [10.016, 7.326, 4.914], [8.173, 10.109, 2.881], [1.248, 2.155, 5.356], [5.513, 5.691, 4.709], [6.873, 2.453, 3.393], [1.131, 7.194, 7.996], [10.127, 5.987, 0.068], [7.758, 8.497, 9.804]], "O": [[8.453, 6.944, 10.81], [11.019, 4.638, 1.22], [9.12, 9.629, 9.563], [8.455, 8.112, 5.692], [8.037, 2.227, 11.032], [6.761, 6.416, 3.447], [4.131, 4.909, 8.911], [2.766, 7.34, 9.062], [6.677, 4.012, 4.563], [1.997, 1.284, 0.578], [3.72, 10.422, 2.062], [2.755, 3.383, 4.975], [0.202, 3.548, 4.044], [9.492, 4.378, 10.043], [6.897, 4.51, 9.559], [0.047, 6.073, 9.321], [10.319, 0.704, 10.359], [0.051, 7.421, 0.807], [4.199, 0.77, 9.514], [4.317, 9.234, 10.679], [6.665, 1.696, 8.95], [1.567, 5.115, 7.621], [9.492, 4.862, 7.275], [4.504, 7.262, 4.695], [6.909, 6.034, 6.177], [6.114, 9.263, 5.862], [5.11, 2.503, 2.747], [6.014, 0.17, 0.527], [7.064, 8.764, 0.681], [0.931, 9.843, 2.042], [0.427, 8.766, 8.694], [8.912, 2.583, 5.47], [2.204, 0.771, 6.254], [2.316, 1.469, 3.466], [5.002, 7.45, 7.275], [2.302, 7.71, 6.481], [2.385, 7.407, 2.488], [5.004, 3.149, 10.962], [4.47, 4.869, 6.123], [8.184, 7.365, 8.288], [8.938, 5.838, 1.771], [10.733, 2.086, 1.571], [4.261, 5.001, 3.276], [0.983, 3.403, 9.933], [4.983, 0.608, 6.693], [3.809, 9.952, 4.892], [5.175, 7.774, 1.892], [6.388, 9.112, 8.611], [6.305, 5.511, 1.039], [10.964, 6.39, 3.353], [6.996, 3.372, 7.134], [5.649, 6.975, 9.888], [6.197, 10.111, 3.114], [6.457, 1.331, 4.848], [2.388, 3.617, 1.832], [9.149, 5.442, 4.637], [10.946, 0.985, 4.758], [1.615, 0.16, 8.851], [9.577, 2.57, 8.443], [8.512, 3.507, 2.838], [8.772, 10.613, 4.528], [9.312, 10.445, 1.432], [7.881, 0.446, 6.896], [3.712, 5.766, 0.478], [8.47, 8.248, 2.87], [10.358, 0.043, 7.258], [3.375, 2.501, 7.768], [3.711, 9.617, 7.753], [0.569, 2.908, 6.905], [10.892, 7.038, 6.494], [10.993, 8.682, 4.139], [7.868, 1.126, 2.412]], "Ta": [[7.011, 7.811, 6.903], [4.447, 8.169, 9.088], [10.846, 10.609, 8.947], [3.285, 4.289, 7.427], [3.232, 0.475, 7.855], [5.242, 9.64, 1.254], [7.368, 6.93, 1.734]], "Ti": [[3.872, 6.458, 2.051], [8.118, 3.127, 9.477], [5.444, 10.631, 4.983], [0.691, 7.957, 2.486], [9.334, 1.171, 0.856], [5.551, 1.499, 10.389], [3.411, 3.217, 3.237], [9.426, 0.763, 5.788], [6.563, 1.54, 7.047], [3.86, 8.43, 6.015], [1.081, 2.982, 0.69]]}}, "structure_relaxed_by_dft": {"cubic_cell_side_angstrom": 10.992, "positions_angstrom": {"Nb": [[10.851, 4.004, 8.453], [1.882, 0.389, 2.002], [8.222, 4.221, 6.03], [5.257, 4.964, 10.326], [10.049, 4.501, 3.056], [9.936, 7.344, 4.799], [8.102, 10.004, 2.848], [1.198, 2.138, 5.29], [5.543, 5.663, 4.674], [6.863, 2.396, 3.36], [1.066, 7.156, 7.935], [10.02, 5.937, 0.096], [7.655, 8.588, 9.796]], "O": [[8.4, 7.02, 10.806], [10.914, 4.477, 1.193], [8.971, 9.776, 9.506], [8.366, 8.062, 5.642], [8.349, 2.255, 0.133], [6.766, 6.338, 3.398], [4.098, 4.889, 8.742], [2.684, 7.344, 9.021], [6.696, 3.951, 4.532], [2.275, 1.389, 0.501], [3.548, 10.443, 2.107], [2.768, 3.405, 5.081], [0.278, 3.552, 4.016], [9.444, 4.438, 9.939], [6.855, 4.411, 9.573], [0.052, 6.049, 9.247], [10.444, 0.653, 10.42], [0.116, 7.321, 0.735], [4.165, 0.674, 9.425], [4.231, 9.186, 10.688], [6.688, 1.657, 9.136], [1.54, 5.126, 7.527], [9.461, 4.818, 7.253], [4.565, 7.244, 4.692], [6.91, 5.971, 6.192], [6.076, 9.255, 5.892], [5.059, 2.483, 2.771], [5.84, 0.262, 0.647], [6.989, 8.825, 0.73], [0.951, 9.806, 1.832], [0.34, 8.745, 8.666], [8.928, 2.573, 5.483], [2.167, 0.75, 6.16], [2.313, 1.538, 3.473], [4.979, 7.412, 7.273], [2.29, 7.644, 6.43], [2.417, 7.383, 2.475], [4.817, 3.174, 10.888], [4.545, 4.813, 6.085], [8.144, 7.438, 8.298], [8.856, 5.746, 1.717], [0.106, 1.773, 1.707], [4.252, 4.994, 3.28], [1.012, 3.433, 9.886], [4.951, 0.65, 6.638], [3.782, 9.916, 4.875], [5.148, 7.751, 1.892], [6.283, 9.173, 8.633], [6.19, 5.499, 1.005], [10.913, 6.386, 3.268], [6.985, 3.269, 7.146], [5.624, 6.967, 9.822], [6.128, 10.035, 3.122], [6.503, 1.27, 4.776], [2.412, 3.72, 1.863], [9.134, 5.419, 4.632], [10.853, 0.973, 4.67], [1.583, 0.181, 8.763], [9.601, 2.497, 8.5], [8.582, 3.383, 2.855], [8.701, 10.479, 4.504], [9.313, 10.305, 1.432], [7.84, 0.453, 6.915], [3.641, 5.778, 0.391], [8.447, 8.139, 2.858], [10.323, 0.02, 7.154], [3.357, 2.466, 7.749], [3.681, 9.561, 7.701], [0.582, 2.904, 6.881], [10.811, 7.077, 6.398], [10.955, 8.687, 4.025], [7.876, 1.047, 2.403]], "Ta": [[6.96, 7.772, 6.892], [4.367, 8.169, 9.07], [10.779, 10.571, 8.879], [3.225, 4.219, 7.24], [3.184, 0.465, 7.758], [5.066, 9.661, 1.349], [7.261, 6.92, 1.654]], "Ti": [[3.866, 6.394, 1.986], [8.17, 3.052, 9.545], [5.418, 10.598, 4.975], [0.728, 7.957, 2.389], [9.513, 1.079, 0.963], [5.344, 1.502, 10.407], [3.404, 3.228, 3.287], [9.344, 0.728, 5.734], [6.506, 1.488, 7.254], [3.836, 8.387, 5.986], [1.22, 2.996, 0.676]]}}, "run_times": ["melt and quench on the learned potential PET-MAD-S 1.6 (with VASP's single points, to correct its pressure), 6 runs (96 to 103 atoms): 7,765 to 8,963 s each on 4 vCPUs (AMD EPYC).", "r²SCAN+rVV10 relaxation in VASP, 6 runs (96 to 103 atoms): 558 to 3,158 s each on 16 vCPUs (AMD EPYC, Intel Xeon).", "r²SCAN response to a field in VASP, 4 runs (96 to 103 atoms): 1,750 to 3,308 s each on 16 vCPUs (AMD EPYC, Intel Xeon).", "r²SCAN+rVV10 force constants in VASP, 4 runs (96 to 103 atoms): 674 to 1,172 s each on 16 vCPUs (AMD EPYC).", "r²SCAN+rVV10 elastic constants in VASP, 6 runs (96 to 103 atoms): 904 to 1,468 s each on 16 vCPUs (AMD EPYC, Intel Xeon).", "HSE06 levels in VASP, 4 runs (96 to 103 atoms): 231 to 361 s each on 16 vCPUs (AMD EPYC, Intel Xeon).", "r²SCAN optical spectrum in VASP, 4 runs (96 to 103 atoms): 672 to 1,043 s each on 16 vCPUs (AMD EPYC, Intel Xeon)."]}